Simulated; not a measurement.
{"title": "On fluorinated anatase TiO₂(101), with 10.3 F per nm², one Ti atom takes 3 acac in exchange for the surface's halide", "sort": "ligand exchange", "process": "A model of a step in thermal atomic layer etching. Materials and reagents are varied systematically, so this pair needn't be a known or workable etch.", "surface": "fluorinated anatase TiO₂(101), with 10.3 F per nm². The reacting atom is one of the top Ti atoms, chosen for its bonds to F. It starts with 4 O and 2 F as neighbours, of which 1 F is terminal.", "notation": "Each energy is that of its equation's right side less the left, so it's negative where energy is released. What isn't in square brackets is a gas. acac is acetylacetonate.", "series": [{"series": "On fluorides and fluorinated surfaces, a metal atom takes 3 acac in exchange for the surface's halide", "what_changes": "the surface", "here": "fluorinated anatase TiO₂(101), with 10.3 F per nm²"}, {"series": "On fluorinated anatase TiO₂(101), with 10.3 F per nm², one Ti atom takes 3 of an anionic ligand in exchange for the surface's halide", "what_changes": "the ligand", "here": "acac"}, {"series": "On fluorinated anatase TiO₂(101), with 10.3 F per nm², one Ti atom takes one acac after another", "what_changes": "their number", "here": 3}], "method": {"slab": "The slab was cut from the bulk crystal, with 4 corrugated layers, of which the lowest is held. Some of the top layer's O were each exchanged for two F, at places that were sought with the learned potential PET-MAD and ranked in r²SCAN+rVV10. Its back has the same ending, which is held too. For this record DFT relaxed all but the 42 held atoms of the slab's 156 (Ti₄₈O₈₄F₂₄), in a periodic cell of 11.33 by 10.25 Å at 90° (1.16 nm²) that is 35 Å high.", "dft": "Plane-wave PAW DFT in our DFT code, with a cutoff of 570 eV (around which the plane waves fade out), a 2×2 mesh of k-points shifted from Γ by 0.5 and 0.5 of a step, Gaussian smearing of 0.02 eV and a dipole correction. Each gas is one molecule in a box, at the same cutoff. Structures were converged on r²SCAN+rVV10's own forces, to 0.03 eV/Å unless a doubt says otherwise, by our optimiser, in which a learned potential only chooses the next point. Each energy is then a single point with a search for lower electronic states, magnetic ones included. The values in HSE06-D3(BJ), rev-vdW-DF2, RPBE and ωB97M-V are such single points on r²SCAN+rVV10's structures, and not those methods' own minima or saddles. RPBE has no dispersion term, so can put a state that dispersion binds, as it does a large adsorbed molecule, far too high.", "search": "Each changed surface was searched with the potential PET-MAD-S 1.6, learned from r²SCAN without spin, with D3(BJ) added, in 528 to 624 relaxations from random starts, short hot dynamics, ligands placed anew and hops of anions. Only forms in which every ligand is whole and bonded to the reacting atom, and no other metal atom has moved by over 1.6 Å, were counted. Those counts include a deeper search, from new starts and with more moves of anions, for the surface with 2 acac on its Ti atom and 2 F fewer, the surface with 3 acac on its Ti atom and 3 F fewer and the surface without its Ti atom and 4 F. The vacancy was also searched without the limit on moves, which found nothing over 0.1 eV below the given form. More starts were then made from these states' forms and their relatives' (with other ligands, or more or fewer, on this slab or a like one), and most were first relaxed and ranked with a second learned potential. Such a start led DFT to the given form of [the surface with 3 acac on its Ti atom and 3 F fewer] and [the surface without its Ti atom and 4 F]. This record's counts and times leave out that ranking, and the starts that weren't kept. Molecules' shapes and spins were searched with the learned potential OrbMol-v2. DFT relaxed the lowest one or few of each, and its own lowest is given. A lower form may exist."}, "known_errors": ["This sort missed our check against the temperatures at which chlorosilanes and TiCl₄ begin to etch fluoride powders, which tests only an order. Over 17 cases, the energy of an atom's whole removal from one flat face in r²SCAN+rVV10 put 28 of 38 like pairs (74%) in the measured order, where the mark was 75% and chance gives 50%. Those cases rest on seven slabs, and no other ligand or sort of surface was tested.", "A search with twice the effort and another seed led DFT to a form of one of the changed surfaces over 0.1 eV lower in 11 of 46 repeated cases (by up to 1.33 eV). Those repeats were made without any deeper search. On halides, slabs with 1.5 to 2.1 times the atoms changed 12 cases' energies by 0.076 eV on average (2.1% of their mean size), and by at most 0.22. VASP, on the same structures and where it found the same total moments, changed 26 cases' energies by 0.035 eV on average (1.3% of their mean size), and by at most 0.18. A finer k-mesh changed 24 cases' energies by 0.007 eV on average (0.2% of their mean size), and by at most 0.08.", "With two or more ligands on the atom, one search alone can miss a far lower form. ", "Molecules and crystals passed our check of the changes between like cases, against measured or tabulated enthalpies, which include the vibrations that these energies lack. r²SCAN+rVV10's mean errors, with their shares of the enthalpies' mean size, were 0.17 eV (5%) for 19 sublimations of halides, 0.10 eV (9%) for 13 gaseous dimers and adducts, 0.31 eV (33%) for 9 gas reactions that each exchange two to four F for Cl (half of it from InF₃ alone) and 0.33 eV (35%) for 4 reactions that form gaseous acetylacetonates. In the first two groups its values mostly lie above the enthalpies. On r²SCAN+rVV10's structures the four shares were 4, 8, 50 and 52% in HSE06-D3(BJ); 11, 10, 39 and 46% in rev-vdW-DF2; 43, 42, 41 and 53% in RPBE; 4, 5, 35 and 24% in ωB97M-V.", "Energies are electronic ones, extrapolated to no smearing, with no zero-point, thermal or entropy terms and no spin–orbit coupling. They hold for this slab and coverage, and the slab's size wasn't varied for this case.", "These are differences between minima. No barrier was calculated, nor any decomposition of the ligands, and each gas is the one written molecule, though some would condense or form larger ones."], "doubts": ["Some of these results are doubtful; see the notes after them."], "values": [{"quantity": "energy to take up the last ligand from its acid", "definition": "[the surface with 2 acac on its Ti atom and 2 F fewer] + Hacac → [the surface with 3 acac on its Ti atom and 3 F fewer] + HF", "eV": {"r²SCAN+rVV10": 0.71, "HSE06-D3(BJ)": 0.43, "rev-vdW-DF2": 0.57, "RPBE": 0.79, "ωB97M-V": 0.51}, "agreement": "The 4 methods with dispersion agree on the sign, and span 0.28 eV, or 39% of r²SCAN+rVV10's value. RPBE, without dispersion, has the same sign as r²SCAN+rVV10."}, {"quantity": "energy for the atom to leave with its ligands", "definition": "[the surface with 3 acac on its Ti atom and 3 F fewer] → [the surface without its Ti atom and 4 F] + TiF(acac)₃", "eV": {"r²SCAN+rVV10": 3.49, "HSE06-D3(BJ)": 3.89, "rev-vdW-DF2": 2.96, "RPBE": 0.22, "ωB97M-V": 3.67}, "agreement": "The 4 methods with dispersion agree on the sign, and span 0.93 eV, or 27% of r²SCAN+rVV10's value. RPBE, without dispersion, has the same sign as r²SCAN+rVV10."}, {"quantity": "energy for the atom to leave as its plain halide", "definition": "[the starting surface] → [the surface without its Ti atom and 4 F] + TiF₄", "eV": {"r²SCAN+rVV10": 3.5, "HSE06-D3(BJ)": 3.53, "rev-vdW-DF2": 2.78, "RPBE": 1.11, "ωB97M-V": 3.47}, "agreement": "The 4 methods with dispersion agree on the sign, and span 0.75 eV, or 21% of r²SCAN+rVV10's value. RPBE, without dispersion, has the same sign as r²SCAN+rVV10."}, {"quantity": "energy of the whole removal from this site", "definition": "[the starting surface] + 3 Hacac → [the surface without its Ti atom and 4 F] + TiF(acac)₃ + 3 HF", "eV": {"r²SCAN+rVV10": 4.24, "HSE06-D3(BJ)": 4.41, "rev-vdW-DF2": 3.76, "RPBE": 3.12, "ωB97M-V": 4.18}, "agreement": "The 4 methods with dispersion agree on the sign, and span 0.65 eV, or 15% of r²SCAN+rVV10's value. RPBE, without dispersion, has the same sign as r²SCAN+rVV10."}, {"quantity": "energy to take up the last ligand from another reagent", "definition": "[the surface with 2 acac on its Ti atom and 2 F fewer] + Sn(acac)₂ → [the surface with 3 acac on its Ti atom and 3 F fewer] + SnF(acac)", "eV": {"r²SCAN+rVV10": 0.48, "HSE06-D3(BJ)": 0.2, "rev-vdW-DF2": 0.3, "RPBE": 0.22, "ωB97M-V": 0.36}, "agreement": "The 4 methods with dispersion agree on the sign, and span 0.28 eV, or 58% of r²SCAN+rVV10's value. RPBE, without dispersion, has the same sign as r²SCAN+rVV10."}, {"quantity": "energy of the whole removal from this site by that reagent", "definition": "[the starting surface] + 3 Sn(acac)₂ → [the surface without its Ti atom and 4 F] + TiF(acac)₃ + 3 SnF(acac)", "eV": {"r²SCAN+rVV10": 3.56, "HSE06-D3(BJ)": 3.72, "rev-vdW-DF2": 2.98, "RPBE": 1.42, "ωB97M-V": 3.74}, "agreement": "The 4 methods with dispersion agree on the sign, and span 0.76 eV, or 21% of r²SCAN+rVV10's value. RPBE, without dispersion, has the same sign as r²SCAN+rVV10."}], "notes": ["In the search for the surface with 3 acac on its Ti atom and 3 F fewer, the learned potential met a form 0.11 eV below the given one, in which a ligand was no longer bonded to the reacting atom, and which DFT didn't calculate. That form was passed over, so the state may be metastable.", "With 3 acac, 1 of the surface's own O has changed site. That state's energy includes this, on which the methods can differ much.", "With 3 acac, the Ti atom has moved 2.8 Å from its site, and is already partly removed.", "Around the vacancy, 1 of the surface's own O has changed site. That state's energy includes this, on which the methods can differ much."], "states": {"about": "All of these are r²SCAN+rVV10's, unless a key names another method. An atom's number is its place in the cell, and a bonded neighbour is any atom within about 1.3 times the sum of the covalent radii. A slab's gap and edges are those of the whole thin slab at its k-points, surface states and underside included, so they aren't the material's own. Those points omit Γ, so they can overstate even the slab's gap, and serve only to compare states. Where a molecule has no bound empty level, its LUMO is a state of its box. The dipole is the whole cell's, and is positive where its positive end is on top. Numbers differ from state to state. Positions are those of the reacting atom, its ligands and their bonded neighbours, or of the atoms around a vacancy, with the vacuum along +z.", "each": [{"state": "the starting surface", "formula": "Ti₄₈O₈₄F₂₄", "bonded_neighbours_Å": {"Ti144": "F156 1.75, F150 1.99, O138 1.93, O137 1.93, O131 1.97, O118 2.07"}, "bonds_that_tie_it_to_the_surface_Å": {"Ti144": [1.93, 1.93, 1.97, 1.99, 2.07]}, "bader_charges_e": {"Ti144": 2.42}, "gap_eV": {"r²SCAN+rVV10": 2.98, "HSE06-D3(BJ)": 4.13}, "band_edges_from_the_vacuum_eV": {"r²SCAN+rVV10": {"highest_filled": -9.61, "lowest_empty": -6.63}, "HSE06-D3(BJ)": {"highest_filled": -10.48, "lowest_empty": -6.35}}, "dipole_e_Å": -0.02, "positions_Å": "O118 7.54 7.32 17.61; O131 7.54 4.38 18.50; O137 9.43 5.88 19.04; O138 5.65 5.88 19.03; Ti144 7.54 6.17 19.33; F150 7.54 8.07 19.91; F156 7.54 5.75 21.02"}, {"state": "the surface with 2 acac on its Ti atom and 2 F fewer", "formula": "Ti₄₈C₁₀H₁₄O₈₈F₂₂", "other_starts_relaxed_by_dft_lie_higher_by_eV": [0.27, 0.37, 0.38], "bonded_neighbours_Å": {"Ti144": "O155 1.89, O138 1.98, O169 2.05, O161 2.05, O137 2.08, O131 2.19, F149 2.02"}, "bonds_that_tie_it_to_the_surface_Å": {"Ti144": [1.98, 2.02, 2.08, 2.19]}, "ligands'_bonds_to_metal_atoms_Å": ["acac: O155–Ti144 1.89, O161–Ti144 2.05", "acac: O169–Ti144 2.05, O175–Ti141 1.88"], "rise_from_its_starting_place_Å": 0.7, "bader_charges_e": {"Ti144": 2.39, "O155": -1.14, "O161": -1.17, "O169": -1.2, "O175": -1.17, "sum over the ligands": -0.82}, "gap_eV": {"r²SCAN+rVV10": 2.02, "HSE06-D3(BJ)": 2.82}, "dipole_e_Å": 1.71}, {"state": "the surface with 3 acac on its Ti atom and 3 F fewer", "formula": "Ti₄₈C₁₅H₂₁O₉₀F₂₁", "other_starts_relaxed_by_dft_lie_higher_by_eV": [0.07, 0.15, 0.37, 0.37, 0.42, 0.52], "bonded_neighbours_Å": {"Ti144": "O137 1.74, O154 1.87, O182 1.89, O174 1.90, O168 2.12"}, "bonds_that_tie_it_to_the_surface_Å": {"Ti144": [1.74]}, "ligands'_bonds_to_metal_atoms_Å": ["acac: O154–Ti144 1.87, O160–Ti140 2.00", "acac: O168–Ti144 2.12, O174–Ti144 1.90", "acac: O182–Ti144 1.89, O188–Ti143 1.99"], "rise_from_its_starting_place_Å": 2.39, "bader_charges_e": {"Ti144": 2.33, "O154": -1.19, "O160": -1.24, "O168": -1.24, "O174": -1.18, "O182": -1.23, "O188": -1.21, "sum over the ligands": -1.58}, "gap_eV": {"r²SCAN+rVV10": 2.51, "HSE06-D3(BJ)": 3.34}, "band_edges_from_the_vacuum_eV": {"r²SCAN+rVV10": {"highest_filled": -5.53, "lowest_empty": -3.02}, "HSE06-D3(BJ)": {"highest_filled": -5.98, "lowest_empty": -2.64}}, "dipole_e_Å": 2.31, "positions_Å": "O137 7.42 8.26 20.09; Ti140 3.91 6.20 19.18; Ti143 9.36 11.30 19.19; Ti144 7.35 7.65 21.72; O154 6.88 5.86 21.46; C155 6.62 4.79 22.15; C156 7.82 3.99 22.54; C157 5.35 4.37 22.48; C158 4.12 4.87 21.99; C159 2.86 4.23 22.48; O160 4.02 5.81 21.14; H161 8.53 4.63 23.07; H162 7.56 3.12 23.14; H163 8.31 3.66 21.62; H164 5.28 3.48 23.08; H165 2.82 3.20 22.10; H166 2.86 4.17 23.57; H167 1.99 4.77 22.12; O168 7.31 7.16 23.78; C169 6.33 7.14 24.58; C170 6.55 6.44 25.88; C171 5.09 7.75 24.31; C172 4.85 8.44 23.12; C173 3.57 9.14 22.86; O174 5.72 8.52 22.18; H175 7.43 6.84 26.37; H176 6.75 5.38 25.68; H177 5.69 6.51 26.55; H178 4.31 7.72 25.05; H179 3.02 8.60 22.08; H180 3.77 10.13 22.44; H181 2.95 9.21 23.75; O182 9.10 8.21 22.14; C183 10.11 8.52 22.87; C184 10.69 7.41 23.68; C185 10.65 9.80 22.91; C186 10.32 10.88 22.07; C187 10.95 12.21 22.34; O188 9.50 10.77 21.11; H189 11.06 6.65 22.99; H190 11.51 7.75 24.32; H191 9.90 6.96 24.28; H192 11.45 9.96 23.61; H193 11.77 12.12 23.05; H194 11.30 12.68 21.43; H195 10.18 12.87 22.76"}, {"state": "Hacac", "formula": "C₅H₈O₂", "bonded_neighbours_Å": {"H1": "O8 1.03"}, "bader_charges_e": {"H1": 0.65, "O8": -1.2}}, {"state": "HF", "formula": "HF", "bonded_neighbours_Å": {"H1": "F2 0.92"}, "bader_charges_e": {"H1": 0.72, "F2": -0.72}}, {"state": "the surface without its Ti atom and 4 F", "formula": "Ti₄₇O₈₄F₂₀", "other_starts_relaxed_by_dft_lie_higher_by_eV": [0.09, 0.11, 0.27], "bonded_neighbours_Å": {"F151": "Ti123 1.98, Ti141 2.00", "O138": "Ti121 1.79, Ti140 1.85", "O118": "Ti124 1.79, Ti108 1.86", "O131": "Ti123 1.77, Ti121 1.84", "Ti123": "O131 1.77, O111 1.88, O115 1.97, O130 2.08, F151 1.98, F147 1.98", "Ti124": "O114 1.78, O118 1.79, O129 1.93, O127 1.93, O135 2.14", "Ti140": "O120 1.80, O137 1.84, O138 1.85, O134 1.94, O128 2.07", "Ti141": "F148 1.76, F151 2.00, F144 2.04, O134 1.86, O130 1.89, O117 2.06"}, "gap_eV": {"r²SCAN+rVV10": 2.94, "HSE06-D3(BJ)": 4.1}, "dipole_e_Å": 0.5, "positions_Å": "O118 18.85 7.41 17.59; Ti123 9.31 3.95 18.30; Ti124 18.87 9.12 18.12; O131 7.54 3.99 18.49; O138 16.89 5.73 19.19; Ti140 15.12 6.24 19.05; Ti141 11.41 6.06 19.31; F151 9.44 5.80 19.01"}, {"state": "TiF(acac)₃", "formula": "TiC₁₅H₂₁O₆F", "other_starts_relaxed_by_dft_lie_higher_by_eV": [0.05], "bonded_neighbours_Å": {"Ti1": "F2 1.80, O3 2.03, O17 2.03, O31 2.03, O23 2.07, O37 2.08, O9 2.08"}, "bader_charges_e": {"Ti1": 2.4, "F2": -0.61, "O3": -1.19, "O9": -1.21, "O17": -1.19, "O23": -1.21, "O31": -1.19, "O37": -1.21}, "homo_lumo_gap_eV": {"r²SCAN+rVV10": 3.31, "HSE06-D3(BJ)": 4.24}, "positions_Å": "Ti1 8.60 11.36 10.61; F2 7.06 11.79 11.43; O3 7.79 12.69 9.32; C4 8.26 13.40 8.38; C5 7.24 14.00 7.46; C6 9.62 13.65 8.20; C7 10.57 13.17 9.10; C8 12.02 13.54 8.95; O9 10.30 12.44 10.09; H10 7.69 14.63 6.69; H11 6.53 14.58 8.04; H12 6.68 13.19 6.98; H13 9.94 14.29 7.38; H14 12.59 12.63 8.77; H15 12.38 13.97 9.88; H16 12.19 14.23 8.12; O17 9.25 12.14 12.37; C18 10.34 12.06 13.02; C19 10.51 13.08 14.10; C20 11.31 11.10 12.78; C21 11.12 10.09 11.84; C22 12.14 9.00 11.67; O23 10.11 10.01 11.08; H24 9.65 13.04 14.77; H25 10.52 14.08 13.65; H26 11.43 12.93 14.67; H27 12.20 11.08 13.40; H28 11.65 8.03 11.79; H29 12.96 9.08 12.38; H30 12.53 9.03 10.66; O31 7.65 9.57 10.73; C32 7.79 8.46 10.13; C33 7.10 7.29 10.78; C34 8.50 8.30 8.95; C35 9.06 9.39 8.29; C36 9.73 9.22 6.96; O37 9.04 10.58 8.74; H38 7.21 6.38 10.20; H39 6.04 7.52 10.91; H40 7.52 7.14 11.77; H41 8.55 7.32 8.49; H42 10.78 9.52 7.04; H43 9.27 9.89 6.23; H44 9.67 8.20 6.59"}, {"state": "TiF₄", "formula": "TiF₄", "bonded_neighbours_Å": {"Ti1": "F4 1.75, F5 1.75, F3 1.75, F2 1.75"}, "bader_charges_e": {"Ti1": 2.42, "F5": -0.61}}, {"state": "Sn(acac)₂", "formula": "SnC₁₀H₁₄O₄", "bonded_neighbours_Å": {"Sn1": "O8 2.15, O22 2.15, O2 2.26, O16 2.26"}, "bader_charges_e": {"Sn1": 1.45, "O22": -1.25}}, {"state": "SnF(acac)", "formula": "SnC₅H₇O₂F", "bonded_neighbours_Å": {"Sn1": "F2 1.96, O9 2.13, O3 2.13"}, "bader_charges_e": {"Sn1": 1.44, "F2": -0.76, "O9": -1.25}}]}, "notes_on_the_results": {"doubts": ["In the surface with 2 acac on its Ti atom and 2 F fewer the ligands come within 2.6 Å of their periodic images, so its energy is that of a crowded layer.", "In the surface with 3 acac on its Ti atom and 3 F fewer the ligands come within 2.4 Å of their periodic images, so its energy is that of a crowded layer."]}, "run_times": ["r²SCAN+rVV10 relaxation in our DFT code, with the learned potential PET-MAD choosing the steps, 20 runs (151 to 195 atoms): 128 to 673 s each on 16 vCPUs (AMD EPYC, AMD EPYC 9755, Intel Xeon, Intel Xeon 6975P-C).", "r²SCAN+rVV10 single point in our DFT code, with a search for lower electronic states, 20 runs (151 to 195 atoms): 358 to 1,375 s each on 16 vCPUs (AMD EPYC, AMD EPYC 9755, Intel Xeon).", "search for low forms with the learned potential PET-MAD and D3(BJ), 9 runs (151 to 195 atoms): 2,053 to 9,066 s each on 16 vCPUs (AMD EPYC, Intel Xeon).", "search for low forms with the learned potential PET-MAD and D3(BJ) (156 atoms): 3,564 s on 32 vCPUs (AMD EPYC).", "rev-vdW-DF2 single point in our DFT code, with a search for lower electronic states, 5 runs (151 to 195 atoms): 239 to 544 s each on 16 vCPUs (AMD EPYC, AMD EPYC 9755, Intel Xeon).", "RPBE single point in our DFT code, with a search for lower electronic states, 5 runs (151 to 195 atoms): 215 to 492 s each on 16 vCPUs (AMD EPYC, AMD EPYC 9755).", "HSE06-D3(BJ) single point in our DFT code, with a search for lower electronic states, 2 runs (156 to 182 atoms): 48 s each on one H200.", "ωB97M-V single point in our DFT code, with a search for lower electronic states, 2 runs (156 to 182 atoms): 125 to 166 s each on one H200.", "HSE06-D3(BJ) single point in our DFT code, with a search for lower electronic states, 3 runs (151 to 195 atoms): 55 to 57 s each on one H100.", "ωB97M-V single point in our DFT code, with a search for lower electronic states, 3 runs (151 to 195 atoms): 136 to 194 s each on one H100.", "search for a molecule's low forms with the learned potential OrbMol-v2, 6 runs (2 to 44 atoms): 13 to 932 s each on 8 vCPUs (AMD EPYC, Intel Xeon).", "r²SCAN+rVV10 relaxation of a molecule in our DFT code, with the learned potential OrbMol-v2 choosing the steps, 7 runs (2 to 44 atoms): 12 to 823 s each on 16 vCPUs (AMD EPYC, Intel Xeon).", "r²SCAN+rVV10 single point of a molecule in our DFT code, with a search for lower electronic states, 4 runs (2 to 16 atoms): 32 to 60 s each on 8 vCPUs (AMD EPYC).", "rev-vdW-DF2 single point of a molecule in our DFT code, with a search for lower electronic states, 4 runs (2 to 16 atoms): 18 to 34 s each on 8 vCPUs (AMD EPYC).", "RPBE single point of a molecule in our DFT code, with a search for lower electronic states, 4 runs (2 to 16 atoms): 9 to 20 s each on 8 vCPUs (AMD EPYC).", "HSE06-D3(BJ) single point of a molecule in our DFT code, with a search for lower electronic states, 5 runs (5 to 44 atoms): 11 to 19 s each on one H200.", "ωB97M-V single point of a molecule in our DFT code, with a search for lower electronic states, 5 runs (5 to 44 atoms): 10 to 64 s each on one H200.", "HSE06-D3(BJ) single point of a molecule in our DFT code, with a search for lower electronic states (2 atoms): 19 s on 8 vCPUs (AMD EPYC).", "ωB97M-V single point of a molecule in our DFT code, with a search for lower electronic states (2 atoms): 66 s on 8 vCPUs (AMD EPYC).", "r²SCAN+rVV10 single point of a molecule in our DFT code, with a search for lower electronic states, 3 runs (29 to 44 atoms): 47 to 222 s each on 16 vCPUs (AMD EPYC, Intel Xeon).", "rev-vdW-DF2 single point of a molecule in our DFT code, with a search for lower electronic states, 2 runs (29 to 44 atoms): 32 to 68 s each on 16 vCPUs (AMD EPYC).", "RPBE single point of a molecule in our DFT code, with a search for lower electronic states, 2 runs (29 to 44 atoms): 17 to 92 s each on 16 vCPUs (AMD EPYC, Intel Xeon)."]}